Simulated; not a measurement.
{"formula": "Zn2Ga", "space_group": "Fd-3m", "property": "relaxed structure and formation energy", "method": {"name": "r²SCAN", "program": "dft", "known_error": "On alloys and other crystals with few anions or none in our tests, it missed measured formation enthalpies by 0.05 eV per atom and volumes by 1.5% on average. Its competing phases and elements may have used any of our builds. Put on one zero, their energies agreed within 0.13 meV per atom in nine of ten, but about one magnetic run in fifty ended in another state."}, "notes": ["A learned potential took the relaxation's first steps, and DFT finished it. No distortion of lower symmetry was looked for, except any that an order of spins or orbitals brings, so the crystal may be unstable against one.", "The hull is built from a list of measured and predicted phases of these elements, in the same method. Most of those were relaxed by a learned potential and then loosely by DFT, which in a few left the potential's cell as it was.", "The states at the Fermi level are averaged over about 0.1 eV.", "The formation energy is relative to hcp Zn and α-Ga."], "caution": "Some of these results are doubtful; see the notes after them.", "values": {"formation_energy_eV_per_atom": 0.139, "energy_above_hull_meV_per_atom": 139, "cohesive_energy_eV_per_atom": 1.79, "band_gap_eV": 0.0, "states_at_fermi_level_per_eV_per_atom": 0.28, "unenhanced_sommerfeld_coefficient_mJ_per_K2_per_mol_of_atoms": 0.66, "density_g_per_cm3": 6.93, "volume_Å3_per_atom": 16.01, "magnetic_order": "none", "dimensions_of_bonding": 3, "is_polar": false, "nearest_neighbours_Å": {"Zn–Zn": 2.57, "Zn–Ga": 3.01}, "neighbours": {"Zn": "6 Zn at 2.57 Å and 6 Ga at 3.01 Å [icosahedron]", "Ga": "12 Zn at 3.01 Å and 4 Ga at 3.15 Å"}, "lowest_mixture_of_other_formulas": [{"formula": "Zn", "share_of_atoms": 0.667}, {"formula": "Ga", "share_of_atoms": 0.333}], "energy_above_that_mixture_meV_per_atom": 139}, "structure": {"origin_choice": 2, "cell": {"a": 7.27}, "sites": [["Zn", "16c", 0, 0, 0], ["Ga", "8b", 0.375, 0.375, 0.375]], "relaxed_in": "r²SCAN", "before_relaxation": {"source": "a calculated one from the Alexandria database", "space_group": "Fd-3m", "origin_choice": 2, "cell": {"a": 7.405}, "sites": [["Zn", "16c", 0, 0, 0], ["Ga", "8b", 0.375, 0.375, 0.375]]}}, "notes_on_the_results": {"notes": ["Another structure of this formula, one from Alexandria in space group P-3m1, lies 73 meV per atom below the crystal. That structure has a formation energy of 0.066 eV per atom and 15.5 Å³ per atom, and is listed with 3 atoms in its primitive cell. On its own mesh of k-points, that structure's gap is zero in r²SCAN.", "No lower state came from starting with parallel spins."]}, "run_times": {"relaxation_and_ground_state": ["The learned potential PET-MAD, first guess at the structure, which DFT may not use (6 atoms): 13 s on 4 vCPUs (Intel Xeon).", "r²SCAN single point, 4 runs (6 atoms): from 4 s (7×7×7 k-mesh, light settings) to 8 s (7×7×7 k-mesh, spin-polarised, light settings) on 4 vCPUs (Intel Xeon), summing to 22 s.", "r²SCAN relaxation, 2 runs (6 atoms, 5 steps): 10 s (432 k-points) and 14 s (1,024 k-points) on 4 vCPUs (Intel Xeon).", "r²SCAN single point with band energies (6 atoms, 8×8×8 k-mesh, bands at 96 k-points): 14 s on 4 vCPUs (Intel Xeon).", "Together these used 4.9 vCPU-minutes."]}}